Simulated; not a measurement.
{"formula": "C20H14N6PdS4", "space_group": "P-1", "property": "band gap", "method": {"name": "HSE06, without phonons or spin–orbit coupling, but for the values that name the coupling", "program": "dft", "known_error": ""}, "notes": ["HSE06's band edges were sought on its k-mesh, at points where the ground state's bands lie at or near their edges, and where its own levels pointed to a narrower gap. So a place that symmetry doesn't fix is usually taken from those bands, and is only rough.", "Coordinates of k are in the reciprocal axes of the conventional cell."], "values": {"band_gap_eV": 1.08, "gap_type": "indirect", "valence_top_at": "zone-boundary point k = (0, 0, 0.5)", "conduction_bottom_at": "zone-boundary point k = (0.5, 0, 0)", "least_direct_gap_eV": 1.2, "least_direct_gap_at": "near k = (0.17, 0.04, −0.45)", "band_gap_with_spin_orbit_eV": 1.08}, "structure": {"cell": {"a": 6.357, "b": 7.414, "c": 11.079, "alpha": 87.32, "beta": 82.73, "gamma": 84.46}, "sites": [["Pd", "1a", 0, 0, 0], ["C", "2i", 0.0358, 0.5403, 0.1632], ["C", "2i", 0.0584, 0.4616, 0.944], ["C", "2i", 0.0752, 0.3835, 0.7338], ["C", "2i", 0.0892, 0.8172, 0.6102], ["C", "2i", 0.1062, 0.8656, 0.7301], ["C", "2i", 0.2685, 0.3841, 0.9408], ["C", "2i", 0.295, 0.8216, 0.7784], ["C", "2i", 0.3742, 0.311, 0.836], ["C", "2i", 0.4, 0.2409, 0.6221], ["C", "2i", 0.4672, 0.7201, 0.7125], ["N", "2i", 0.0782, 0.7747, 0.5119], ["N", "2i", 0.278, 0.3118, 0.7342], ["N", "2i", 0.3908, 0.3697, 0.337], ["H", "2i", 0.0067, 0.3779, 0.6495], ["H", "2i", 0.1962, 0.4822, 0.1707], ["H", "2i", 0.2893, 0.2039, 0.5623], ["H", "2i", 0.3535, 0.3747, 0.0196], ["H", "2i", 0.4939, 0.3465, 0.5782], ["H", "2i", 0.4932, 0.8753, 0.354], ["H", "2i", 0.4633, 0.75, 0.1704], ["S", "2i", 0.1176, 0.0309, 0.186], ["S", "2i", 0.3318, 0.8772, 0.924]], "relaxed_in": "r²SCAN+rVV10", "starting_structure": "a measured one from the Crystallography Open Database"}, "ground_state": {"method": "r²SCAN+rVV10", "program": "dft", "energy_above_hull_meV_per_atom": 277, "band_gap_eV": 0.5, "magnetic_order": "none"}, "notes_on_the_results": {"notes": ["Spin–orbit coupling doesn't change the gap in r²SCAN on this structure, and so is taken not to change HSE06's.", "The remaining notes are on the crystal's structure and ground state.", "Its volume ends 6% smaller than in the measured structure from which it began. The calculation leaves out thermal and zero-point expansion."]}, "run_times": {"this_property": ["HSE06 single point with band energies (45 atoms, 32 k-points, bands at 5 k-points): 41 s on 32 vCPUs (Intel Xeon).", "r²SCAN single point, 2 runs (45 atoms): 8 s (18 k-points) and 18 s (80 k-points) on 16 vCPUs (AMD EPYC).", "r²SCAN single point with band energies, 2 runs (45 atoms, 48 k-points): 22 s (bands at 45 k-points) and 25 s (bands at 152 k-points) on 16 vCPUs (AMD EPYC).", "r²SCAN+SOC single point with band energies (45 atoms, 32 k-points, with a search for the band edges over many further k-points): 34 s on 16 vCPUs (AMD EPYC).", "Together these used 50 vCPU-minutes.", "Of these, the runs added for a study of the band edges with spin–orbit coupling (methods run: r²SCAN, r²SCAN+SOC) used 29 vCPU-minutes.", "A calculation may also rest on runs that weren't added for it."]}}